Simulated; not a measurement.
{"formula": "CuAg12In3", "space_group": "P4/mmm", "property": "orbital make-up of the electronic states", "method": {"name": "r²SCAN, with Löwdin's projections of the states", "program": "our DFT code", "known_error": "In our tests on 61 crystals, our DFT code and VASP agreed within 0.05 eV on a centre and 1 point on a share nine times in ten, but another choice of orbitals often changes a share by 10 to 60% of itself, and typically moves a centre by 0.1 eV, or by 0.3 for an early metal's d and 0.7 for a metal's p."}, "notes": ["Our DFT code projects the states on free atoms' orbitals, made orthogonal by Löwdin's method, and our own script averages over energy, so counts and shares are approximate.", "A shell's centre is the mean energy of the middle 80% of its filled states, over all its element's atoms, and its marks are the means around their 10% and 90% points. Its count includes its share of the bonds, so a formally empty shell has one too.", "Energies are from the Fermi level, and states are counted down to −12 eV, or −17 for In 5s and In 5p. A shell may have gaps between its marks, so its centre is a mean and needn't be a level. Weight in a distant band can pull a mark far out, and the centre too.", "Densities of states are of both spins, and are converged to about 5%, except beside narrow peaks and in dips. Those at the Fermi level are averaged over about 0.1 eV, so beside a steep edge they take in its tail.", "These states are calculated without spin–orbit coupling, which would split In 5p."], "caution": "Some of these results are doubtful; see the notes after them.", "values": {"filled_shells": {"Cu 3d": {"electrons_per_atom": 9.8, "centre_eV": -2.33, "lower_mark_eV": -3.6, "upper_mark_eV": -2.0}, "Ag 4d": {"electrons_per_atom": 9.8, "centre_eV": -5.08, "lower_mark_eV": -6.2, "upper_mark_eV": -3.8}, "In 5s": {"electrons_per_atom": 1.4, "centre_eV": -5.98, "lower_mark_eV": -8.4, "upper_mark_eV": -1.4}, "In 5p": {"electrons_per_atom": 2.6, "centre_eV": -3.38, "lower_mark_eV": -6.5, "upper_mark_eV": -0.5}}, "states_at_the_fermi_level_per_eV_per_atom": 0.26, "mean_states_per_eV_per_atom_in_ranges_from_the_fermi_level": {"−1.5 to 0 eV": 0.28, "−0.3 to 0 eV": 0.28, "0 to 0.3 eV": 0.28, "0 to 1.5 eV": 0.27}, "shares_at_the_fermi_level_percent": {"In 5p": 37, "Ag 4d": 12, "In 5s": 7, "Cu 3d": 2, "the rest": 42}, "states_at_the_fermi_level_per_eV_per_atom_of_its_element": {"Cu 3d": 0.076, "Ag 4d": 0.043, "In 5s": 0.1, "In 5p": 0.52}}, "structure": {"cell": {"a": 4.17, "c": 16.317}, "sites": [["Cu", "1a", 0, 0, 0], ["Ag", "1c", 0.5, 0.5, 0], ["Ag", "1d", 0.5, 0.5, 0.5], ["Ag", "2h", 0.5, 0.5, 0.2426], ["Ag", "4i", 0, 0.5, 0.1141], ["Ag", "4i", 0, 0.5, 0.3711], ["In", "1b", 0, 0, 0.5], ["In", "2g", 0, 0, 0.2417]], "relaxed_in": "r²SCAN", "starting_structure": "a calculated one from the Alexandria database"}, "ground_state": {"method": "r²SCAN", "program": "our DFT code", "energy_above_hull_meV_per_atom": 35, "magnetic_order": "none"}, "notes_on_the_results": {"notes": ["Within 1.5 eV of the Fermi level the density of states, per eV and atom and averaged over about 0.1 eV, is highest (0.32) at −0.80 eV. Within 1.5 eV of the Fermi level it is lowest (0.23) at +1.00 eV.", "The rest of the states lies in shells that aren't named, such as most elements' outer s, or in no orbital, as between the atoms. At the Fermi level it is so large that the named shells are a poor description. Most metals' empty p shells aren't projected on, so their neighbours' counts and shares take in part of that weight."]}, "run_times": {"this_property": ["Our DFT code, r²SCAN single point with density of states (16 atoms, 243 k-points, 1,024-point k-mesh for the density of states): 48 s on 16 vCPUs (Intel Xeon)."]}}